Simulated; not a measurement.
{"material": "amorphous Sn₇₄Si₂₆ oxide", "nominal_atomic_percent": {"O": 66.67, "Si": 8.67, "Sn": 24.67}, "how_its_cells_were_made": "The learned potential PET-MAD-S 1.6 cooled 6 melts of about 102 atoms (starting temperature 3300 to 4100 K) at 73 to 90 K/ps, with its pressure corrected to DFT's, to 45% of their starting temperature, and then to 300 K in a few ps. VASP, in r²SCAN+rVV10 without spin, then relaxed each glass's atoms and volume at 0 K. Springs kept the hot anions from pairing. So fast a quench leaves more disorder than a real glass has, and the composition may really crystallise or unmix.", "cell": "Number 4 of 6. One cell's values scatter about the glass's.", "atoms_in_the_cell": {"O": 68, "Si": 9, "Sn": 25}, "structure": {"method": "A learned potential's quench, last relaxed in r²SCAN+rVV10 by our DFT code.", "cubic_cell_side_angstrom": 10.976, "positions_angstrom": {"O": [[6.47, 2.21, 1.66], [9.21, 6.48, 6.5], [7.59, 4.54, 6.04], [5.59, 3.76, 3.69], [10.57, 3.95, 4.64], [1.68, 10.76, 7.82], [6.28, 4.61, 1.2], [7.35, 7.51, 2.45], [9.34, 7.46, 0.87], [4.47, 5.87, 6.25], [1.2, 10.67, 10.37], [9.09, 2.23, 3.39], [9.28, 2.17, 6.09], [9.42, 10.04, 10.09], [9.98, 10.83, 1.78], [8.65, 10.33, 3.79], [0.88, 4.8, 8.9], [5.07, 0.18, 5.68], [9.47, 6.03, 9.31], [4.5, 8.54, 7.03], [5.29, 2.8, 6.5], [6.91, 8.59, 5.96], [8.59, 1.6, 0.41], [3.16, 8.8, 10.23], [8.74, 4.26, 0.28], [2.91, 1.62, 6.19], [3.6, 1.78, 3.56], [0.55, 2.6, 7.44], [2.57, 6.35, 0.19], [3.69, 0.62, 10.32], [1.54, 3.31, 2.61], [9.26, 3.62, 8.41], [6.33, 6.22, 4.53], [0.08, 8.42, 2.54], [0.33, 1.33, 4.67], [5.41, 9.09, 3.79], [6.18, 1.68, 9.83], [2.16, 7.36, 8.03], [2.74, 10.25, 4.18], [4.67, 10.48, 1.71], [4.0, 3.24, 1.54], [9.04, 5.33, 2.94], [3.24, 7.48, 4.74], [0.45, 8.02, 10.4], [4.47, 0.8, 8.05], [4.79, 7.59, 0.97], [6.7, 4.45, 9.36], [0.77, 6.99, 5.4], [5.7, 9.98, 9.61], [2.12, 4.55, 6.57], [7.09, 6.77, 10.62], [9.75, 1.1, 8.52], [2.76, 2.95, 8.7], [8.02, 8.57, 8.61], [6.62, 6.54, 8.03], [0.34, 2.29, 10.35], [7.53, 9.96, 1.44], [10.57, 8.72, 8.07], [9.25, 10.02, 6.23], [9.22, 7.82, 4.33], [0.72, 9.48, 5.34], [1.44, 6.3, 2.95], [6.57, 0.68, 3.79], [0.11, 5.26, 0.94], [2.18, 1.09, 1.45], [4.63, 6.47, 9.62], [7.1, 10.85, 7.38], [2.4, 8.7, 1.87]], "Si": [[3.77, 7.29, 10.74], [5.14, 0.53, 9.49], [9.92, 2.38, 7.55], [2.79, 2.36, 2.29], [5.5, 3.47, 2.14], [6.16, 6.01, 9.53], [10.09, 2.37, 4.64], [4.47, 1.42, 6.56], [1.62, 3.8, 7.88]], "Sn": [[9.13, 8.89, 2.47], [1.5, 8.96, 8.9], [5.17, 7.71, 5.3], [1.05, 7.16, 1.14], [7.36, 10.47, 5.32], [2.03, 1.25, 9.25], [1.65, 0.25, 5.6], [0.24, 4.72, 2.94], [8.32, 6.07, 4.69], [8.93, 10.34, 8.14], [2.87, 10.33, 0.79], [10.26, 8.23, 6.06], [10.32, 0.62, 0.01], [2.47, 6.46, 6.36], [10.49, 4.33, 10.21], [5.95, 8.85, 1.84], [6.17, 8.97, 7.94], [5.62, 4.44, 5.51], [8.25, 5.31, 7.84], [4.57, 0.07, 3.71], [7.19, 3.0, 10.85], [1.68, 8.39, 3.85], [8.09, 0.83, 2.35], [9.45, 7.95, 9.91], [7.93, 5.94, 1.28]]}}, "density": {"method": "The volume that VASP's r²SCAN+rVV10 gave after the learned potential's quench.", "known_error": "It was 4% from the measured density (root mean square) in 45 oxide glasses and dense films.", "g_per_cm3": 5.41}, "thermal_conductivity": {"method": "Calculated by the harmonic theory of Allen and Feldman, in r²SCAN+rVV10 without spin, by our plane-wave PAW DFT code. That relaxed the cell's atoms again at its volume, to 0.003 eV/Å, and found its force constants by perturbation theory, at 500 eV and Γ. They were interpolated to 4×4×4 wavevectors, with the long-ranged forces of the Born charges. A mode's diffusivity sums its couplings to the others by the heat flux, and we gave that sum's delta function a Gaussian's standard deviation of 1.2 meV, which is four spacings of the lower half of the modes. The modes have Bose–Einstein statistics, and the structure is frozen at every temperature. Anharmonicity, the long free paths of sound waves, any electrons' heat and a film's interfaces are left out.", "known_error": "It usually reads low, and it failed its check on films. For about 55 bulk oxide glasses at room temperature, it gave a median 0.8 of the measured value, and 0.65 to 1.1 for eight in ten. About a quarter of those were measured as diffusivities, which we multiplied by our own heat capacities. For 19 oxide and nitride films the median was 0.8 too, but that range was 0.5 to 1.6, and it predicted the changes between one laboratory's films no better than assuming none. In–Zn and In–Ga–Zn oxides read 0.45 to 0.75, and no oxide of Hf or Zr could be checked. Other temperatures are nearly unchecked, and the cold values can be much lower still, as Si₃N₄'s was at 100 K.", "at_300_k_w_per_m_k": 0.684, "along_x_y_and_z_at_300_k_w_per_m_k": [0.671, 0.671, 0.709], "by_temperature_w_per_m_k": {"100 K": 0.377, "150 K": 0.501, "200 K": 0.585, "250 K": 0.643, "300 K": 0.684, "400 K": 0.735, "500 K": 0.765, "600 K": 0.782}}, "dielectric_response": {"method": "Perturbation theory in r²SCAN+rVV10 by our DFT code, on a shifted 2×2×2 mesh, with the ions' part from the harmonic modes at Γ. One soft mode can dominate that part in a cell.", "known_error": "These weren't themselves checked against measurements. In 356 oxide cells both constants were a median 2% above those of a method in VASP, whose static constant erred by about 25% against measured oxides. That one was 1.6 to 1.8 times too high for five of nine films with much La or Zr, and only 0.4 to 0.6 of the four highest measured constants, those of Nb₂O₅, SrTa₂O₆, LaLuO₃ and a bismuth borate.", "electronic_dielectric_constant": 3.62, "static_dielectric_constant": 11.4, "mean_born_charges_e": {"O": -1.93, "Si": 3.48, "Sn": 4.0}}, "run_times": ["r²SCAN+rVV10 relaxation, perturbation theory with a field and Allen–Feldman sums in our DFT code (102 atoms): 641 s on 16 vCPUs (AMD EPYC)."]}